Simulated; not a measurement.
{"formula": "Ag3ZnF8", "space_group": "Cm", "property": "a calculation that gave no result", "of": {"calculation": "a fit to the energies of spin orders", "settings": {"transition": "Néel"}}, "method": {"name": "a fit to the energies of spin orders, for the crystal as relaxed in r²SCAN", "program": "The DFT code for the ground state"}, "notes": ["The remaining notes are on the crystal's structure and ground state.", "r²SCAN can choose the wrong magnetic order, or give one to a crystal that really has none."], "caution": "Some of these results are doubtful; see the notes after them.", "structure": {"cell": {"a": 14.073, "b": 4.165, "c": 7.075, "beta": 108.55}, "sites": [["Ag", "2a", 0, 0, 0], ["Ag", "2a", 0.1055, 0, 0.6001], ["Ag", "2a", 0.3161, 0, 0.0484], ["Zn", "2a", 0.4061, 0, 0.6266], ["F", "2a", 0.0684, 0, 0.3017], ["F", "2a", 0.141, 0, 0.8987], ["F", "2a", 0.2915, 0, 0.7294], ["F", "2a", 0.3327, 0, 0.3495], ["F", "2a", 0.4874, 0, 0.9628], ["F", "2a", 0.5428, 0, 0.5944], ["F", "2a", 0.8284, 0, 0.0483], ["F", "2a", 0.9277, 0, 0.6814]], "relaxed_in": "r²SCAN", "starting_structure": "a calculated one from the Alexandria database"}, "ground_state": {"method": "r²SCAN", "program": "dft", "energy_above_hull_meV_per_atom": 94, "magnetic_order": "antiferromagnetic"}, "notes_on_the_results": {"notes": ["Those differ slightly, which adds to the error of any difference between the runs, and can by itself fail a check.", "The calculation in r²SCAN gave no ordering temperature. The couplings were to be fitted to the energies of collinear orders. 12 runs were made, in cells of up to 24 atoms, of which 10 are left out, for moments that changed their sizes or directions. The k-meshes have 60 points. That leaves too few to fix the couplings, so there are no values. Spins that turn over or change size with their order don't follow a Heisenberg model.", "The remaining notes are on the crystal's structure and ground state.", "Without a U, the gap in r²SCAN of a compound with moments on an open d shell can be several times too narrow."]}, "run_times": {"this_calculation": ["r²SCAN single point, 2 runs (24 atoms, 60 k-points, spin-polarised): 20 to 38 s each on 16 vCPUs (AMD EPYC).", "r²SCAN single point, 3 runs (12 atoms, 96 k-points, spin-polarised): 38 to 46 s each on 4 vCPUs (AMD EPYC), summing to 2.1 min.", "r²SCAN single point, 6 runs (24 atoms, 60 k-points, spin-polarised): 50 s to 6.7 min each on 16 vCPUs (AMD EPYC), summing to 14 min.", "r²SCAN single point (12 atoms, 96 k-points, spin-polarised): 7.4 min on 4 vCPUs (AMD EPYC).", "Together these used 4.6 vCPU-hours."]}}